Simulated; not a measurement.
{"material": "amorphous Hf₃₃Al₂₉La₂₅Zr₁₃ oxide", "family": "amorphous high-κ oxides", "design": {"base": "Hf", "second": "Al", "second_percent": 29, "third": "Zr", "third_percent": 13, "fourth": "La", "fourth_percent": 25, "nitrogen": 0}, "nominal_atomic_percent": {"Al": 10.62, "Hf": 12.09, "La": 9.16, "O": 63.37, "Zr": 4.76}, "method": "One cell of this glass, which learned potentials quenched from the melt and DFT then relaxed. One cell's values scatter about the glass's. Springs kept the hot anions from pairing. So fast a quench leaves more disorder than a real glass has, and the composition may really crystallise or unmix. VASP then calculated the cells in r²SCAN+rVV10 at one k-point, without spin. A learned potential proposes how the ions follow a strain or a field, and directions in which it slides are pinned. That can leave one cell's modulus a fifth too high. The moduli are Voigt's averages, an upper bound. Neighbours are counted within 1.32 times the cation's usual distance to its three nearest anions, and their means are over the cations. The mean bond length averages each kind of bond's median. The formation energy is from the elements' crystals and molecules, with no correction. The electrons' responses are plain r²SCAN's. The spectrum is of independent electrons on a finer mesh, with the empty bands raised by HSE06's shift. Tauc's line is fitted where α is 30,000 to 200,000 per cm, and no gap is given where it ends well below the cells' lowest transitions. The index is at 633 nm, from ε∞ in a finite field, with that spectrum's dispersion.", "check_against_measurements": {"summary": "Against measurements on dense films and bulk glasses of oxides and oxynitrides, this method's mean error, and its root-mean-square error in a change, were: density 1% low and 5% (45 cases); Young's modulus 18% low and 21% (29 cases); index 1% high and 3% (34 cases); dielectric constant κ 3% low and 37% (76 cases); Tauc gap 13% low and 23% (31 cases, and 1 with no value). Over amorphous materials of all sorts, they were 1% high and 2% for 50 bond lengths, and 1% high and 13% for 53 coordination numbers. No formation energy or thermal conductivity was compared.", "properties": {"density": {"bar": "met", "least_change_taken_as_resolved": "12%"}, "Young's modulus": {"bar": "missed, with an error in a change of 21% (23% among films), against a bar of 11% and 64% for predicting no change", "least_change_taken_as_resolved": "26%"}, "refractive index": {"bar": "missed, with an error in a change of 4.1% among films, against a bar of 3.5% and 19% for predicting no change", "least_change_taken_as_resolved": "7%"}, "dielectric constant κ": {"bar": "missed, with an error in a change of 37% (45% among films), against a bar of 15% and 90% for predicting no change", "least_change_taken_as_resolved": "57%"}, "Tauc gap": {"bar": "missed, with an error in a change of 23%, against a bar of 9% and 39% for predicting no change", "least_change_taken_as_resolved": "26%"}, "mean bond length": {"bar": "missed, with an error in a change of 2.7% among films, against a bar of 2% and 22% for predicting no change", "least_change_taken_as_resolved": "4%"}, "mean coordination number": {"bar": "missed, with an error in a change of 13% (15% among films), against a bar of 10% and 69% for predicting no change", "least_change_taken_as_resolved": "17%"}}}, "atoms_in_the_cell": {"Al": 11, "Hf": 12, "La": 9, "O": 64, "Zr": 5}, "density_g_per_cm3": 6.472, "youngs_modulus_gpa": 110.379, "mean_coordination": 5.919, "mean_bond_length_angstrom": 2.171, "formation_energy_ev_per_atom": -3.595, "bulk_modulus_gpa": 101.469, "shear_modulus_gpa": 41.851, "failures": [], "structure_from_the_learned_potential": {"cubic_cell_side_angstrom": 11.002, "positions_angstrom": {"Al": [[6.316, 6.535, 3.065], [7.852, 1.721, 8.008], [9.808, 1.125, 5.298], [6.832, 9.074, 4.383], [4.285, 5.649, 5.481], [7.705, 0.762, 2.717], [9.598, 5.693, 6.447], [10.34, 2.267, 2.986], [2.628, 5.145, 9.901], [10.176, 6.176, 3.2], [4.286, 9.631, 6.3]], "Hf": [[4.88, 10.93, 3.638], [4.946, 5.153, 0.922], [1.177, 3.911, 1.212], [10.465, 9.861, 2.959], [8.365, 4.362, 0.97], [6.079, 2.026, 0.435], [5.657, 0.015, 9.149], [4.43, 2.091, 6.292], [1.658, 0.829, 4.285], [3.749, 2.993, 3.279], [2.802, 1.823, 9.653], [10.769, 3.368, 8.815]], "La": [[0.009, 7.55, 0.414], [4.359, 7.805, 8.995], [2.437, 10.455, 0.991], [2.698, 7.451, 3.029], [7.407, 3.47, 5.012], [1.208, 4.452, 5.019], [9.175, 9.433, 7.198], [9.306, 0.019, 10.614], [5.704, 4.209, 8.58]], "O": [[6.477, 4.123, 10.916], [0.872, 0.354, 6.043], [0.249, 0.81, 2.682], [4.422, 5.789, 10.105], [7.906, 2.253, 1.328], [2.822, 9.042, 7.06], [8.849, 7.013, 7.597], [3.393, 3.692, 9.221], [6.923, 10.796, 4.131], [4.453, 9.535, 2.208], [9.745, 10.426, 4.826], [6.933, 10.826, 10.863], [2.651, 6.5, 5.438], [4.408, 1.076, 10.711], [10.565, 4.366, 7.171], [9.288, 8.561, 9.97], [10.542, 7.891, 2.969], [5.356, 9.607, 7.691], [1.72, 2.194, 0.318], [4.722, 3.212, 1.536], [8.914, 5.217, 10.198], [7.659, 8.342, 5.678], [6.878, 5.081, 2.236], [10.991, 2.341, 4.662], [9.118, 2.376, 9.208], [3.705, 4.854, 3.91], [6.037, 5.96, 4.731], [1.592, 9.842, 3.53], [7.593, 10.975, 8.303], [5.07, 9.068, 4.801], [1.155, 2.031, 8.392], [8.769, 1.808, 3.75], [4.434, 4.138, 6.46], [3.273, 0.938, 2.903], [0.842, 5.566, 2.86], [4.801, 6.711, 2.159], [0.811, 4.561, 10.177], [2.803, 5.043, 0.778], [4.816, 9.514, 10.443], [2.726, 2.472, 5.177], [10.369, 10.929, 8.584], [6.974, 8.161, 2.9], [6.411, 2.425, 6.938], [2.198, 10.804, 9.647], [6.485, 1.999, 9.407], [6.772, 7.619, 0.087], [0.361, 8.785, 7.684], [2.142, 8.057, 0.938], [6.019, 0.69, 2.064], [9.38, 5.97, 1.647], [3.85, 0.169, 5.476], [6.485, 6.596, 8.611], [1.732, 3.059, 2.931], [8.705, 10.499, 2.021], [7.803, 4.962, 6.66], [2.194, 6.474, 8.752], [10.201, 3.425, 1.686], [9.459, 5.272, 4.572], [0.101, 6.578, 6.011], [8.841, 1.806, 6.516], [0.03, 9.782, 0.891], [5.309, 2.171, 4.361], [4.823, 6.789, 6.799], [4.14, 1.166, 8.062]], "Zr": [[1.171, 10.668, 7.912], [6.146, 9.284, 0.987], [6.845, 6.757, 6.581], [1.6, 7.361, 7.035], [8.134, 6.969, 9.689]]}}, "structure_relaxed_by_dft": {"cubic_cell_side_angstrom": 10.986, "positions_angstrom": {"Al": [[6.375, 6.464, 3.06], [7.818, 1.698, 7.976], [10.122, 1.085, 5.599], [6.699, 8.94, 4.443], [4.282, 5.633, 5.479], [7.681, 0.488, 2.97], [9.573, 5.668, 6.41], [10.091, 2.255, 2.938], [2.621, 5.171, 9.954], [10.148, 6.177, 3.11], [4.264, 9.597, 6.311]], "Hf": [[4.844, 10.913, 3.653], [4.98, 5.124, 0.928], [1.176, 3.899, 1.262], [10.472, 9.857, 2.937], [8.393, 4.337, 0.864], [6.154, 1.987, 0.462], [5.61, 0.029, 9.166], [4.403, 2.06, 6.289], [1.581, 0.981, 4.104], [3.789, 3.017, 3.296], [2.767, 1.865, 9.658], [10.668, 3.483, 8.858]], "La": [[0.046, 7.588, 0.35], [4.348, 7.8, 9.017], [2.499, 10.436, 0.955], [2.744, 7.34, 2.988], [7.41, 3.375, 5.008], [1.163, 4.451, 5.006], [9.08, 9.399, 7.256], [9.266, 0.125, 10.607], [5.652, 4.191, 8.564]], "O": [[6.482, 4.16, 10.858], [0.831, 0.549, 6.019], [0.12, 0.885, 2.575], [4.4, 5.788, 10.115], [8.107, 2.274, 0.853], [2.807, 9.042, 7.093], [8.857, 6.964, 7.588], [3.368, 3.723, 9.217], [6.841, 10.666, 4.303], [4.497, 9.54, 2.203], [9.744, 10.546, 4.754], [6.896, 10.844, 10.884], [2.652, 6.49, 5.444], [4.396, 1.1, 10.718], [10.547, 4.33, 7.123], [9.256, 8.548, 9.877], [10.583, 7.883, 2.946], [5.345, 9.602, 7.69], [1.751, 2.179, 0.377], [4.819, 3.193, 1.588], [9.027, 5.078, 10.033], [7.595, 8.294, 5.734], [6.947, 5.023, 2.227], [10.82, 2.394, 4.575], [9.108, 2.341, 9.114], [3.709, 4.9, 3.872], [6.025, 5.961, 4.735], [1.553, 9.969, 3.488], [7.57, 10.949, 8.346], [4.942, 8.958, 4.793], [1.083, 2.116, 8.476], [8.468, 1.945, 3.487], [4.441, 4.103, 6.41], [3.282, 0.967, 2.885], [0.844, 5.543, 2.83], [4.871, 6.698, 2.144], [0.837, 4.6, 10.25], [2.848, 5.007, 0.858], [4.835, 9.493, 10.458], [2.71, 2.477, 5.172], [10.359, 10.932, 8.534], [6.975, 8.113, 2.939], [6.383, 2.364, 6.931], [2.172, 10.799, 9.609], [6.445, 2.001, 9.383], [6.83, 7.57, 0.124], [0.34, 8.83, 7.542], [2.186, 8.047, 0.913], [6.114, 0.715, 2.159], [9.408, 6.029, 1.503], [3.9, 0.156, 5.511], [6.5, 6.606, 8.648], [1.766, 3.014, 2.971], [8.616, 10.345, 2.035], [7.812, 4.906, 6.669], [2.148, 6.523, 8.818], [10.186, 3.514, 1.732], [9.428, 5.33, 4.526], [0.11, 6.54, 6.019], [8.81, 1.741, 6.471], [0.031, 9.803, 0.874], [5.294, 2.133, 4.373], [4.812, 6.684, 6.868], [4.077, 1.172, 8.076]], "Zr": [[1.176, 10.681, 7.872], [6.207, 9.237, 1.014], [6.839, 6.68, 6.612], [1.586, 7.348, 7.037], [8.175, 6.894, 9.688]]}}, "run_times": ["melt and quench on the learned potential PET-MAD-S 1.6 (with VASP's single points, to correct its pressure), 6 runs (98 to 104 atoms): 7,492 to 12,654 s each on 4 vCPUs (AMD EPYC).", "r²SCAN+rVV10 relaxation in VASP, 6 runs (98 to 104 atoms): 364 to 1,035 s each on 16 vCPUs (AMD EPYC, Intel Xeon).", "r²SCAN response to a field in VASP, 4 runs (98 to 101 atoms): 1,517 to 3,140 s each on 16 vCPUs (AMD EPYC, Intel Xeon).", "r²SCAN+rVV10 force constants in VASP, 4 runs (98 to 101 atoms): 647 to 1,019 s each on 16 vCPUs (AMD EPYC, Intel Xeon).", "r²SCAN+rVV10 elastic constants in VASP, 6 runs (98 to 104 atoms): 1,201 to 3,324 s each on 16 vCPUs (AMD EPYC, Intel Xeon).", "HSE06 levels in VASP, 4 runs (98 to 101 atoms): 217 to 338 s each on 16 vCPUs (AMD EPYC, Intel Xeon).", "r²SCAN optical spectrum in VASP, 4 runs (98 to 101 atoms): 736 to 1,213 s each on 16 vCPUs (AMD EPYC, Intel Xeon)."]}